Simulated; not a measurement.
{"material": "amorphous ZrO₂", "defect": "Mg in place of Zr", "method": "These results are calculated by density functional theory, in the hybrid HSE06 unless a key names another functional. The film is modelled by 6 periodic cells, with no surface, which were chosen from 12 for a low energy and a wide gap. First the learned potential PET-MAD-S 1.6 quenched them from the melt at about 70 K/ps, with springs to keep hot anions from pairing. r²SCAN then aged each by keeping whichever of over 100 local disturbances lowered it, and r²SCAN+rVV10 relaxed it to zero stress. Plain r²SCAN then relaxed its atoms once more. Each site is a random Zr atom of a cell. The film only relaxes about the defect, and isn't melted or annealed with it, so an impurity that was there during growth may be bonded otherwise. Our plane-wave PAW DFT code relaxed each charge at fixed volume and spin, first in r²SCAN (500 eV) from distorted starts and from the neighbouring charges' structures, and then in HSE06 (450 eV) from the best of those, at Γ. Spin–orbit coupling and zero-point motion are left out. Charged cells have Kumagai and Oba's correction, and vertical levels that of Gake et al., both in our own code, with the film's dielectric constants from perturbation theory in r²SCAN, at Γ in one to three of its cells.", "known_error": "In our tests, mostly on vacancies, H and main-group guests in oxides and nitrides, a site's thermodynamic level in HSE06 moved by 0.05 eV in VASP at the same structures (root mean square), by 0.2 in a cell four times as large, and by 0.2 with 60% more starts, which moved a mean of six sites by 0.1. Most hardly moved, and a few by 1 eV or more. Those starts moved HSE06's vertical levels by 0.4 eV, and formation energies in both HSE06 and r²SCAN by 0.2, apart from two sites in Si₃N₄. Where we compared them, HSE06's gaps of such cells lay from about 1.5 eV under measured ones (SiO₂ and AlN) to about 1 over (Nb₂O₅), so whether a level near an edge is in a real film's gap isn't settled.", "check_against_measurements": "In HSE06, eleven vertical levels in amorphous oxides were 0.9 eV from measured absorption, photoemission and detrapping energies (root mean square), which misses our bar of 0.6, though an absorption also has the attraction that these leave out. The error in a change was 1.2 eV, against 2.1 for predicting none. HSE06's thermodynamic levels in two silicate glasses failed against redox potentials in melts: under 80% of pairs were in order, and changes were worse than predicting none. A melt compensates each charge and these cells don't, and the errors follow the defect's charge, by about 1 eV for each unit.", "definitions": "A level is the Fermi level at which two relaxed charges are equal in energy, whatever barrier lies between them. A vertical level keeps the atoms of its first charge, and has no attraction between electron and hole. Each method's edges are its own highest filled and lowest empty levels of the same cell with nothing added. They can be tail states, and they and the film's own traps can lie on the miscoordinated atoms that a fast quench leaves. U is the level at which a charge gains an electron less that at which it loses one. It is given only at sites where every carrier is on or beside the defect, and the spin on the Mg changes in both steps with no bond between anions made or broken, so its mean needn't be the difference of the mean levels. A carrier counts as spread if under about half of it lies in a sphere of 15 atoms' volume. So small a cell can't hold a shallow, hydrogen-like state. A state with no unpaired electron is spin-restricted. Each method has its own state of each charge, which is the lowest that it found, except that one with a spread carrier has to be 0.7 eV lower to count, and one with a carrier trapped elsewhere 0.5 eV. Charges that weren't tried can be lower, as the film itself can trap further carriers. A bond is any contact within 0.45 Å of the covalent radii's sum that no third atom bridges at over 80°. Formation energies have the Fermi level at the method's own valence edge, and exchange atoms with hcp Mg and ω-Zr. They leave out what the glass itself gained, where undoing the defect shows a gain. If the Mg held all the change, its formal valence would be the charge plus 4. An atom's spin or share is that in its Voronoi cell.", "charges_tried": ["0", "−1", "−2"], "site": "1 of 6", "place_angstrom": [5.13, 9.99, 3.16], "bonds_of_the_Zr_that_was_there_in_r2scan": "O at 2.02, O at 2.07, O at 2.12, O at 2.16, O at 2.22, O at 2.34, O at 2.55 Å", "the_host_cells_atoms_by_number_of_bonds_in_r2scan": {"O": {"2": 1, "3": 48, "4": 23}, "Zr": {"5": 1, "6": 12, "7": 23}}, "structure_before_relaxing_made_from_the_r2scan_host": {"lattice_angstrom": [[10.781, -0.243, 0.271], [-0.239, 11.402, 0.036], [0.272, 0.034, 10.858]], "positions_angstrom": {"O1": [11.08, 0.84, 10.55], "O2": [0.97, 1.37, 7.25], "O3": [10.12, 6.13, 8.56], "O4": [5.57, 4.63, 1.1], "O5": [1.54, 9.35, 1.35], "O6": [9.0, 8.12, 9.72], "O7": [5.75, 11.24, 7.45], "O8": [2.54, 5.81, 5.42], "O9": [9.94, 6.13, 0.72], "O10": [10.01, 3.56, 1.99], "O11": [0.52, 10.02, 9.43], "O12": [8.1, 4.27, 5.64], "O13": [11.04, 8.69, 3.85], "O14": [5.45, 4.95, 3.89], "O15": [10.36, 9.97, 7.36], "O16": [4.99, 7.62, 0.93], "O17": [-0.52, 7.84, 6.15], "O18": [5.62, 1.86, 1.36], "O19": [8.41, 4.07, 10.84], "O20": [6.07, 11.73, 3.92], "O21": [2.15, 5.17, 8.2], "O22": [10.06, 2.67, 4.63], "O23": [7.68, 6.67, 6.72], "O24": [0.89, 3.88, 10.21], "O25": [4.41, 1.62, 6.08], "O26": [2.54, 5.73, 0.32], "O27": [3.29, 10.88, 4.7], "O28": [9.12, -0.2, 4.6], "O29": [1.23, 0.35, 2.14], "O30": [2.76, -0.11, 10.47], "O31": [3.28, 3.02, 0.6], "O32": [5.83, 7.79, 3.59], "O33": [5.27, 1.02, 9.83], "O34": [-0.43, 5.56, 4.37], "O35": [0.93, 6.89, 2.11], "O36": [8.14, 5.87, 2.97], "O37": [4.39, 6.22, 8.71], "O38": [1.71, 8.08, 8.19], "O39": [9.53, 9.22, 1.45], "O40": [6.79, 6.54, 9.44], "O41": [3.18, 8.34, 5.77], "O42": [7.19, 1.91, 5.92], "O43": [7.02, 2.24, 8.62], "O44": [8.09, 4.61, 8.17], "O45": [1.83, 4.36, 2.76], "O46": [7.95, 9.43, 6.35], "O47": [5.34, 3.95, 9.29], "O48": [3.11, 2.7, 8.68], "O49": [8.62, 0.52, 7.54], "O50": [9.14, 12.41, 2.06], "O51": [3.34, 8.42, 10.37], "O52": [5.46, 3.86, 6.73], "O53": [7.6, 7.27, 0.99], "O54": [1.35, 13.51, 4.16], "O55": [4.26, 8.84, 8.1], "O56": [7.71, 1.47, 0.09], "O57": [8.6, 8.17, 4.15], "O58": [2.2, 3.26, 6.22], "O59": [4.01, -0.4, 2.04], "O60": [6.9, -1.09, 1.78], "O61": [2.76, 11.06, 7.49], "O62": [4.19, 2.66, 3.62], "O63": [8.66, 10.75, 9.94], "O64": [9.89, 2.33, 8.91], "O65": [3.8, 6.16, 2.57], "O66": [6.35, 9.64, 9.93], "O67": [5.17, 6.74, 6.21], "O68": [7.3, 2.79, 3.3], "O69": [0.91, -0.24, 4.74], "O70": [3.38, 8.62, 3.16], "O71": [10.54, 3.9, 6.92], "O72": [5.75, 9.67, 5.21], "Zr73": [6.19, 6.28, 2.16], "Zr74": [4.95, 2.17, 7.93], "Zr75": [7.76, 9.18, 0.33], "Zr76": [7.16, 0.15, 9.12], "Zr77": [3.02, 6.83, 7.28], "Zr78": [8.75, 6.02, 10.06], "Zr79": [9.77, 7.43, 2.54], "Zr80": [0.27, 10.77, 0.55], "Zr81": [10.62, 0.96, 3.77], "Zr82": [2.57, 9.82, 9.11], "Zr83": [2.13, -1.22, 3.24], "Zr84": [5.73, 3.05, 4.8], "Zr85": [10.4, 0.12, 8.64], "Zr86": [6.22, 5.5, 7.68], "Zr87": [3.86, 4.08, 2.33], "Zr88": [1.07, 3.33, 8.03], "Zr89": [9.64, 2.4, 0.26], "Zr90": [5.27, 7.92, 9.79], "Zr91": [7.38, -0.11, 5.74], "Zr92": [3.96, 6.89, 4.46], "Zr93": [7.01, 7.96, 5.35], "Zr94": [8.51, 2.8, 7.26], "Zr95": [2.76, 7.63, 1.37], "Zr96": [10.51, 8.19, 8.39], "Zr97": [3.4, 4.5, 9.7], "Zr98": [1.14, 4.1, 4.72], "Zr99": [0.68, 5.1, 1.08], "Zr100": [4.07, 1.07, 11.47], "Zr101": [4.12, 10.05, 6.43], "Zr102": [8.82, 4.11, 3.72], "Zr103": [6.63, 3.13, 10.69], "Zr104": [2.4, 1.22, 5.74], "Zr105": [7.3, 1.0, 2.21], "Zr106": [9.49, 5.68, 6.56], "Zr107": [9.9, 9.42, 5.4], "Mg108": [5.13, 9.99, 3.16]}}, "gap_in_hse06_ev": 5.28, "gap_in_r2scan_ev": 4.11, "levels": [{"charges": "0/−1", "above_valence_edge_in_hse06_ev": 2.81, "below_conduction_edge_in_hse06_ev": 2.47, "above_valence_edge_in_r2scan_ev": 1.29, "notes_on_hse06": ["Here a carrier lies mainly on the film's atoms beyond the defect's first neighbours at charge 0, in a trap that the film has anyway or that the defect made."]}, {"charges": "−1/−2", "above_valence_edge_in_hse06_ev": 0.83, "below_conduction_edge_in_hse06_ev": 4.45, "above_valence_edge_in_r2scan_ev": 0.54, "notes_on_hse06": ["Here the spin changes on the atoms beside the Mg, and hardly on the Mg itself."]}, {"charges": "0/−2", "above_valence_edge_in_hse06_ev": 1.82, "below_conduction_edge_in_hse06_ev": 3.46, "above_valence_edge_in_r2scan_ev": 0.91, "notes_on_hse06": ["Here a carrier lies mainly on the film's atoms beyond the defect's first neighbours at charge 0, in a trap that the film has anyway or that the defect made."]}], "vertical_levels": [{"from_charge": "−1", "to_charge": "−2", "above_valence_edge_in_hse06_ev": 2.29, "below_conduction_edge_in_hse06_ev": 2.99}], "states_in_hse06": [{"charge": "0", "unpaired_electrons": 0, "carriers": "some trapped elsewhere in the film", "lowest_of_the_charges_tried_at_fermi_levels": "below 1.82 eV", "formation_energy_in_r2scan_ev": 5.42, "bonds_of_the_added_Mg": "O at 1.97, O at 2.07, O at 2.10, O at 2.10, O at 2.43 Å", "new_bonds_between_anions": ["O54–O62 at 1.43 Å"], "trapped_pairs": [{"what": "two holes, in a new bond", "mainly_on": [{"atom": "O54", "from_the_added_atom_angstrom": 4.6, "bonds": "O at 1.43, Zr at 2.23, Zr at 2.45, Zr at 2.55 Å"}, {"atom": "O62", "from_the_added_atom_angstrom": 3.9, "bonds": "O at 1.43, Zr at 2.14, Zr at 2.52 Å"}]}], "other_minima": [{"uncorrected_energy_over_this_in_hse06_ev": 0.17, "unpaired_electrons": 0}, {"uncorrected_energy_over_this_in_hse06_ev": 1.58, "unpaired_electrons": 2}, {"uncorrected_energy_over_this_in_hse06_ev": 1.92, "unpaired_electrons": 2}, {"uncorrected_energy_over_this_in_hse06_ev": 2.15, "unpaired_electrons": 2}], "unpaired_electrons_tried_in_either_method": [0, 2], "starts": {"HSE06": 5, "r²SCAN": 22}, "largest_force_ev_per_angstrom": 0.037, "relaxed_positions_of_atoms_that_moved_over_0.15_angstrom": {"O2": [1.03, 1.3, 7.41], "O5": [1.3, 9.17, 1.39], "O9": [10.03, 6.33, 0.82], "O12": [8.28, 4.13, 5.65], "O13": [11.34, 8.75, 4.06], "O14": [5.01, 4.09, 3.84], "O18": [5.55, 1.88, 1.5], "O20": [6.04, 11.95, 4.07], "O22": [10.4, 2.69, 4.48], "O23": [7.54, 6.56, 6.4], "O31": [3.34, 3.03, 0.43], "O32": [5.79, 7.42, 3.71], "O35": [1.16, 6.79, 2.23], "O36": [7.77, 5.66, 3.12], "O39": [9.55, 9.4, 1.4], "O40": [6.81, 6.62, 9.26], "O42": [7.38, 1.81, 5.96], "O46": [8.07, 9.37, 6.19], "O52": [5.7, 3.68, 6.7], "O53": [7.47, 7.24, 0.89], "O54": [1.91, 13.46, 3.92], "O57": [8.89, 8.2, 3.93], "O58": [2.01, 3.12, 6.11], "O60": [7.01, -1.04, 1.88], "O61": [2.9, 11.07, 7.46], "O62": [3.28, 2.06, 3.01], "O67": [4.89, 6.5, 6.25], "O68": [7.47, 2.7, 3.34], "O69": [0.97, -0.06, 4.75], "O72": [5.85, 9.6, 5.09], "Zr79": [10.38, 7.82, 2.45], "Zr83": [2.33, -1.13, 3.25], "Zr84": [5.86, 2.59, 4.8], "Zr93": [7.26, 7.92, 5.01], "Zr98": [1.2, 4.28, 4.67], "Zr100": [4.03, 1.03, 11.62], "Zr101": [4.26, 9.97, 6.38], "Zr104": [2.42, 1.09, 5.89], "Mg108": [5.15, 10.23, 3.24]}}, {"charge": "−1", "unpaired_electrons": 1, "carriers": "on or beside the defect", "formation_energy_in_r2scan_ev": 6.71, "correction_included_in_hse06_ev": 0.23, "bonds_of_the_added_Mg": "O at 2.04, O at 2.10, O at 2.12, O at 2.14, O at 2.24 Å", "atoms_with_most_spin": [{"atom": "O59", "spin": 0.89, "from_the_added_atom_angstrom": 2.1, "bonds": "Mg at 2.10, Zr at 2.16, Zr at 2.40 Å"}], "other_minima": [{"uncorrected_energy_over_this_in_hse06_ev": -0.38, "unpaired_electrons": 1, "carriers": "some trapped elsewhere in the film"}, {"uncorrected_energy_over_this_in_hse06_ev": 0.32, "unpaired_electrons": 1}, {"uncorrected_energy_over_this_in_hse06_ev": 1.99, "unpaired_electrons": 1, "carriers": "some trapped elsewhere in the film"}], "unpaired_electrons_tried_in_either_method": [1], "starts": {"HSE06": 4, "r²SCAN": 12}, "largest_force_ev_per_angstrom": 0.022, "relaxed_positions_of_atoms_that_moved_over_0.15_angstrom": {"O14": [5.44, 4.78, 3.8], "O16": [4.98, 7.48, 0.87], "O20": [6.07, 11.89, 3.96], "O32": [5.86, 7.54, 3.65], "O59": [3.91, -0.28, 2.07], "Zr84": [5.73, 2.91, 4.72], "Zr100": [4.08, 1.18, 11.32]}}, {"charge": "−2", "unpaired_electrons": 0, "lowest_of_the_charges_tried_at_fermi_levels": "above 1.82 eV", "formation_energy_in_r2scan_ev": 7.25, "correction_included_in_hse06_ev": 0.61, "bonds_of_the_added_Mg": "O at 1.97, O at 2.05, O at 2.07, O at 2.26, O at 2.37, O at 2.42 Å", "unpaired_electrons_tried_in_either_method": [0], "starts": {"HSE06": 2, "r²SCAN": 8}, "largest_force_ev_per_angstrom": 0.034, "relaxed_positions_of_atoms_that_moved_over_0.15_angstrom": {"O14": [5.52, 4.74, 3.76], "O16": [4.96, 7.46, 0.88], "O20": [6.08, 11.97, 4.0], "O32": [5.85, 7.5, 3.68], "O59": [3.86, -0.28, 2.07], "Zr84": [5.76, 2.9, 4.72], "Mg108": [5.01, 10.38, 3.29]}}]}